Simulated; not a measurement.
{"formula": "Ca2TaN3", "space_group": "Cmc2_1", "property": "band gap under pressure", "method": {"name": "r²SCAN, from cells of slightly less and more volume with the shape and atoms relaxed, at 0 K", "program": "dft", "known_error": "In our tests of r²SCAN on nine mostly stiff crystals without moments, the gap's dE/d ln V was on average 1.0 eV from the measured one and its dE/dP 7 meV per GPa, though a soft crystal's error per GPa can be many times that."}, "notes": ["The slopes leave out spin–orbit coupling, which can change them.", "The remaining notes are on the crystal's structure and ground state.", "The gap in r²SCAN is typically 20 to 30% too narrow, by our tests."], "caution": "The crystal's structure or ground state is in some doubt; see the notes after the results.", "structure": {"cell": {"a": 9.737, "b": 6.186, "c": 5.676}, "sites": [["Ca", "8b", 0.1657, 0.1465, 0], ["Ta", "4a", 0, 0.3999, 0.4429], ["N", "4a", 0, 0.1096, 0.3423], ["N", "8b", 0.1422, 0.4676, 0.725]], "relaxed_in": "r²SCAN", "starting_structure": "a calculated one from the Open Quantum Materials Database"}, "values": {"gap_slope_with_pressure_meV_per_GPa": -13.7, "gap_slope_with_log_volume_eV": 1.64, "least_direct_gap_slope_with_log_volume_eV": 1.92, "hydrostatic_bulk_modulus_GPa": 120}, "ground_state": {"method": "r²SCAN", "program": "dft", "energy_above_hull_meV_per_atom": 49, "band_gap_eV": 1.57, "band_gap_with_spin_orbit_eV": 1.57, "magnetic_order": "none"}, "notes_on_the_results": {"notes": ["With 2% less and more volume (steps of 0.02 in ln V), and the shape and atoms relaxed, the pressure changes by +2.50 and −2.29 GPa, which is a bulk modulus of 120 GPa. Each 1% of volume changes a by 0.27%, b by 0.47% and c by 0.26%.", "The r²SCAN gap changes by −33 meV when squeezed and by +33 meV when stretched, so dE/d ln V is 1.64 eV and dE/dP is −13.7 meV per GPa.", "The least direct gap changes by −38 meV when squeezed and by +38 meV when stretched, so its dE/d ln V is 1.92 eV and its dE/dP is −16.0 meV per GPa.", "The remaining notes are on the crystal's structure and ground state.", "The crystal lies 49 meV per atom above another structure of this formula, one built by analogy with a form of Mg₂TaN₃, in space group Cmc2_1 too but with its atoms arranged differently."]}, "run_times": {"this_property": ["r²SCAN relaxation in a fixed cell, 6 runs (12 atoms, 240 k-points): from 6 s (3 steps) to 23 s (5 steps) on 16 vCPUs, summing to 79 s.", "r²SCAN single point with band energies, 3 runs (12 atoms, 60 k-points, bands at 63 k-points): 29 to 43 s each on 4 vCPUs (Intel Xeon), summing to 1.9 min.", "Together these used 29 vCPU-minutes."]}}